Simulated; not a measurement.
{"material": "amorphous SiO₂/largely crystalline HfO₂ with an oxide layer of 75% Sn and 25% Ca", "family": "dipole layers between amorphous silica and largely crystalline hafnia", "design": {"dopant": "Ca", "codopant": "Sn", "share": 75}, "added_cations_1e14_per_cm2": {"Ca": 1.81, "Sn": 5.44}, "method": "Learned potentials made this structure. NEP89 quenched the two films, and PET-MAD relaxed them, and then, with every mass set to 25 u, melted the middle of the stack at 5000 K, held it at 3200 K for 4.5 ps, cooled it to 1400 K in 9 ps and then to 100 K, and relaxed it. r²SCAN at 500 eV (PAW, Γ point, dipole correction) then relaxed it for up to 12 steps, towards 0.12 eV/Å. Atoms tagged 0 stayed where the potentials put them, and those tagged 2 moved as one body. The undoped stacks' and crystalline oxides' values were calculated beforehand in the DFT code, with the same PAW files. A threshold shift is the vacuum step of a blank, which is the same stack with a layer of HfO₂, less this stack's.", "check_against_measurements": "This method missed its check: for six elements, differences between mean shifts were 0.32 V off, where 0.25 was allowed and predicting no change gives 0.44. That supports a large change's direction, and not its size. The other quantities are unchecked. No measured shift was compared for Ca. No measured shift was compared for Sn.", "limits": "There is no silicon channel, gate metal or fixed charge, and the layer was put at the interface by hand. The potentials have no explicit long-range electrostatics. PET-MAD's energies favour large dipoles more than r²SCAN's do, so it probably exaggerates differences between layers. The slab's free faces can set its gap. The melt's height is fixed by an assumed volume for each oxide, which the added thickness mostly repeats.", "note": "This is one small glass. Its step scatters from glass to glass by 0.6 to 1.2 V, depending on the layer, so only the mean of many is a prediction. A state's shares are as the DFT code divides it among the atoms, and another division would give other shares.", "zero_of_the_shifts": "The blank only adds HfO₂ to HfO₂, which should shift nothing, yet its vacuum step lies 0.26 ± 0.05 V from that of the stack with no layer, for an unknown cause. So the zero of these shifts is unsure by about that much, and those from the blank were mostly more negative than the measured ones. This layer's mean shift is negative from the blank and positive from the stack with no layer, so the calculation doesn't show which way it moves a threshold.", "threshold_shift_of_all_cells_V": {"mean": -0.205, "standard_error": 0.081, "cells": 120, "mean_from_the_stack_with_no_layer": 0.043}, "r2SCAN": {"vacuum_step_hafnia_less_silica_eV": -1.545, "slab_gap_eV": 3.064, "highest_filled_state_shares": {"Si": 0.01, "O": 0.95, "Hf": 0.03, "Ca": 0.0, "Sn": 0.01}, "lowest_empty_state_shares": {"Si": 0.02, "O": 0.57, "Hf": 0.07, "Ca": 0.01, "Sn": 0.34}, "threshold_shift_V": -0.367, "largest_force_left_eV_per_angstrom": 0.079, "dopants": {"Ca": {"effective_coordination_number": 6.52, "oxygen_bond_angstrom": 2.473, "share_of_its_oxygens_on_Si": 0.43, "share_of_its_oxygens_on_Hf": 0.57}, "Sn": {"effective_coordination_number": 5.17, "oxygen_bond_angstrom": 2.048, "share_of_its_oxygens_on_Si": 0.42, "share_of_its_oxygens_on_Hf": 0.46}}, "Si_O_Si_bridges": 41, "oxygens_on_one_Si": 14, "O_O_bonds": 0}, "structure_from_the_learned_potentials": {"cell_angstrom": [10.5, 10.5, 29.0], "elements": "Si Si O O O O Si Si O Si Si Si O O Si O O O O O Si Si Si O Si Si O O Si Si O Si O O O O O Si Si O O O O O O O O O O O Si O Si O O O Si O O O Si O O O O O O O O Si Si O O O O O O O O Hf Hf O Hf Hf O O Hf O O Hf Hf O O O Hf O O O O O O O Hf O O Hf Hf Hf Hf O O Hf Hf O O O Hf Hf O O O O O O Hf O O Hf Hf O O O O Hf O O Hf O O O Hf O Hf O Ca O Sn O Ca Sn O O O O O O O Sn O Sn O Sn O Sn O O", "tags": "0101000101110111110101010110000011101111000110111011010110100001100110101222221122222221122112121212111111122221122122211121221212122111112211111111111111111111111111", "positions_angstrom": [[0.085, 1.847, 6.218], [1.022, 8.049, 9.164], [5.733, 1.923, 8.88], [9.502, 2.585, 12.168], [9.48, 2.924, 5.587], [9.494, 8.159, 6.158], [8.336, 3.964, 6.213], [2.474, 9.766, 15.976], [6.788, 7.422, 5.928], [3.119, 2.936, 11.429], [6.87, 1.441, 9.945], [5.839, 2.039, 12.671], [6.843, 3.628, 5.639], [3.39, 7.295, 12.045], [6.464, 9.818, 11.961], [5.566, 5.919, 11.37], [7.921, 6.748, 10.666], [7.725, 8.262, 15.377], [8.656, 5.58, 6.109], [7.544, 9.238, 13.072], [0.212, 9.227, 6.509], [0.166, 6.24, 13.375], [4.4, 2.756, 8.485], [10.281, 5.149, 12.237], [8.275, 7.118, 6.59], [8.873, 7.467, 9.629], [1.318, 8.762, 10.583], [4.267, 8.167, 5.146], [3.259, 9.254, 5.897], [3.869, 7.798, 8.265], [1.657, 8.867, 5.785], [5.261, 3.991, 5.9], [5.332, 7.929, 14.504], [7.28, 6.605, 13.265], [2.216, 8.59, 14.856], [4.216, 2.88, 5.275], [5.616, 0.428, 12.754], [6.884, 8.004, 14.016], [7.141, 5.921, 11.795], [3.634, 3.105, 9.883], [1.594, 2.156, 5.669], [10.28, 0.24, 6.022], [2.362, 7.375, 8.693], [4.681, 7.778, 9.634], [6.655, 2.556, 13.93], [8.092, 7.309, 8.21], [8.352, 1.589, 9.317], [1.982, 1.798, 11.634], [6.589, 2.322, 11.26], [3.715, 9.208, 7.467], [9.381, 4.011, 11.482], [9.244, 8.849, 10.466], [5.203, 6.975, 5.826], [7.842, 4.491, 11.732], [8.313, 3.641, 7.794], [0.084, 10.207, 12.43], [0.014, 8.913, 11.516], [0.012, 2.103, 7.819], [10.376, 6.895, 9.326], [4.516, 6.73, 7.265], [3.172, 1.799, 5.946], [5.078, 5.465, 5.2], [3.427, 1.845, 7.557], [1.725, 6.027, 13.857], [9.777, 3.757, 9.901], [3.462, 0.288, 5.389], [4.916, 3.97, 7.512], [4.342, 2.657, 12.535], [6.825, 10.388, 10.485], [9.313, 2.744, 8.688], [4.734, 7.313, 11.172], [0.502, 9.185, 8.127], [0.454, 6.881, 17.335], [4.298, 4.297, 22.041], [1.821, 2.541, 23.799], [4.63, 6.046, 23.852], [9.88, 2.539, 23.853], [1.822, 6.044, 23.799], [1.895, 9.358, 17.484], [6.984, 7.49, 19.565], [3.188, 9.543, 22.326], [7.07, 9.545, 23.797], [5.775, 7.792, 23.427], [0.524, 4.289, 23.428], [4.298, 0.794, 22.042], [1.77, 7.794, 21.84], [0.523, 7.79, 23.427], [6.103, 8.184, 17.743], [8.592, 8.42, 18.896], [0.526, 0.79, 23.428], [8.438, 9.542, 22.325], [9.837, 6.39, 14.746], [7.863, 5.84, 17.399], [9.55, 0.791, 22.041], [8.164, 2.132, 15.172], [7.02, 7.79, 21.84], [0.261, 0.007, 19.298], [1.821, 9.542, 23.799], [10.1, 1.817, 16.941], [7.072, 6.045, 23.8], [6.245, 3.536, 17.119], [3.302, 5.862, 20.18], [4.464, 4.31, 19.896], [1.678, 0.528, 15.336], [1.17, 3.051, 14.262], [0.073, 8.671, 18.195], [10.291, 4.376, 20.078], [3.187, 6.046, 22.326], [5.773, 0.792, 23.428], [4.63, 9.543, 23.852], [7.068, 2.542, 23.797], [2.095, 1.015, 19.629], [7.635, 9.45, 17.039], [9.881, 6.04, 23.85], [1.77, 4.293, 21.842], [5.862, 9.304, 19.897], [8.437, 2.54, 22.327], [8.438, 6.041, 22.325], [4.628, 2.546, 23.854], [5.953, 5.685, 19.264], [3.333, 2.552, 20.277], [9.642, 9.473, 16.74], [9.548, 4.288, 22.042], [8.503, 2.786, 20.186], [3.188, 2.545, 22.325], [7.02, 0.792, 21.841], [0.638, 2.56, 19.786], [5.773, 4.294, 23.429], [7.416, 4.283, 18.773], [7.018, 4.294, 21.843], [8.432, 5.809, 20.198], [1.77, 0.795, 21.841], [9.549, 7.792, 22.038], [4.192, 9.103, 18.259], [0.866, 5.844, 19.573], [9.419, 4.011, 18.283], [6.237, 0.837, 19.815], [3.696, 4.279, 18.037], [4.299, 7.795, 22.039], [9.88, 9.54, 23.852], [9.588, 1.611, 18.8], [7.854, 0.496, 18.778], [2.225, 5.801, 18.14], [3.14, 9.808, 19.958], [5.64, 6.12, 16.605], [4.065, 5.578, 14.861], [4.494, 2.502, 17.212], [1.197, 4.444, 16.758], [9.838, 9.256, 14.481], [2.838, 4.224, 14.051], [2.549, 1.746, 17.772], [3.41, 2.86, 15.539], [10.45, 7.722, 12.657], [4.036, 9.854, 16.38], [9.584, 1.069, 14.342], [5.627, 8.477, 11.812], [7.272, 0.627, 16.162], [0.474, 1.6, 12.961], [5.968, 2.902, 19.648], [9.711, 5.357, 16.518], [3.566, 7.231, 17.754], [1.38, 2.391, 16.211], [2.645, 4.337, 12.07], [3.443, 7.302, 14.018], [4.968, 0.802, 18.273], [8.892, 3.875, 15.523]]}, "structure_after_r2SCAN": {"cell_angstrom": [10.5, 10.5, 29.0], "elements": "Si Si O O O O Si Si O Si Si Si O O Si O O O O O Si Si Si O Si Si O O Si Si O Si O O O O O Si Si O O O O O O O O O O O Si O Si O O O Si O O O Si O O O O O O O O Si Si O O O O O O O O Hf Hf O Hf Hf O O Hf O O Hf Hf O O O Hf O O O O O O O Hf O O Hf Hf Hf Hf O O Hf Hf O O O Hf Hf O O O O O O Hf O O Hf Hf O O O O Hf O O Hf O O O Hf O Hf O Ca O Sn O Ca Sn O O O O O O O Sn O Sn O Sn O Sn O O", "tags": "0101000101110111110101010110000011101111000110111011010110100001100110101222221122222221122112121212111111122221122122211121221212122111112211111111111111111111111111", "positions_angstrom": [[0.085, 1.847, 6.218], [1.024, 8.051, 9.157], [5.733, 1.923, 8.88], [9.524, 2.611, 12.164], [9.48, 2.924, 5.587], [9.494, 8.159, 6.158], [8.336, 3.964, 6.213], [2.433, 9.877, 15.83], [6.788, 7.422, 5.928], [3.121, 2.97, 11.404], [6.878, 1.443, 9.921], [5.835, 2.085, 12.628], [6.843, 3.628, 5.639], [3.362, 7.305, 11.988], [6.403, 9.862, 11.921], [5.567, 5.942, 11.358], [7.935, 6.76, 10.671], [7.659, 8.352, 15.33], [8.656, 5.58, 6.109], [7.492, 9.308, 13.032], [0.212, 9.227, 6.509], [0.133, 6.303, 13.318], [4.4, 2.756, 8.485], [10.267, 5.188, 12.206], [8.275, 7.118, 6.59], [8.872, 7.477, 9.621], [1.319, 8.798, 10.555], [4.267, 8.167, 5.146], [3.259, 9.254, 5.897], [3.869, 7.798, 8.265], [1.657, 8.867, 5.785], [5.261, 3.991, 5.9], [5.278, 7.985, 14.463], [7.246, 6.666, 13.251], [2.166, 8.698, 14.72], [4.216, 2.88, 5.275], [5.536, 0.481, 12.684], [6.827, 8.072, 13.969], [7.137, 5.947, 11.795], [3.626, 3.118, 9.862], [1.594, 2.156, 5.669], [10.28, 0.24, 6.022], [2.362, 7.375, 8.693], [4.702, 7.791, 9.615], [6.649, 2.584, 13.892], [8.092, 7.309, 8.21], [8.362, 1.576, 9.299], [2.03, 1.796, 11.659], [6.637, 2.329, 11.241], [3.715, 9.208, 7.467], [9.37, 4.033, 11.478], [9.228, 8.886, 10.415], [5.203, 6.975, 5.826], [7.836, 4.514, 11.761], [8.313, 3.641, 7.794], [0.064, 10.25, 12.371], [0.001, 8.963, 11.457], [0.012, 2.103, 7.819], [10.377, 6.901, 9.337], [4.516, 6.73, 7.265], [3.172, 1.799, 5.946], [5.078, 5.465, 5.2], [3.427, 1.845, 7.557], [1.685, 6.088, 13.814], [9.756, 3.768, 9.897], [3.462, 0.288, 5.389], [4.916, 3.97, 7.512], [4.37, 2.773, 12.491], [6.789, 10.393, 10.445], [9.313, 2.744, 8.688], [4.726, 7.326, 11.149], [0.502, 9.185, 8.127], [0.431, 7.002, 17.213], [4.166, 4.427, 21.918], [1.69, 2.672, 23.676], [4.499, 6.177, 23.73], [9.748, 2.67, 23.73], [1.69, 6.174, 23.677], [1.845, 9.48, 17.336], [6.916, 7.606, 19.442], [3.056, 9.674, 22.203], [6.938, 9.675, 23.674], [5.644, 7.923, 23.304], [0.392, 4.419, 23.306], [4.166, 0.925, 21.919], [1.638, 7.924, 21.717], [0.391, 7.92, 23.304], [6.046, 8.292, 17.644], [8.548, 8.523, 18.804], [0.394, 0.92, 23.306], [8.307, 9.673, 22.203], [9.794, 6.516, 14.676], [7.812, 5.938, 17.3], [9.418, 0.921, 21.918], [8.197, 2.208, 15.097], [6.889, 7.92, 21.717], [0.2, 0.137, 19.153], [1.69, 9.672, 23.676], [10.044, 1.913, 16.834], [6.94, 6.175, 23.677], [6.204, 3.656, 17.001], [3.212, 5.978, 20.048], [4.389, 4.432, 19.796], [1.662, 0.655, 15.198], [1.13, 3.145, 14.188], [0.034, 8.782, 18.087], [10.216, 4.497, 19.979], [3.055, 6.176, 22.203], [5.641, 0.923, 23.305], [4.498, 9.673, 23.73], [6.936, 2.672, 23.675], [2.02, 1.14, 19.511], [7.596, 9.563, 16.964], [9.749, 6.171, 23.728], [1.638, 4.423, 21.72], [5.78, 9.431, 19.778], [8.305, 2.67, 22.204], [8.306, 6.171, 22.203], [4.496, 2.676, 23.731], [5.88, 5.797, 19.16], [3.25, 2.678, 20.164], [9.598, 9.56, 16.642], [9.416, 4.419, 21.919], [8.412, 2.916, 20.071], [3.056, 2.675, 22.203], [6.888, 0.922, 21.719], [0.557, 2.672, 19.685], [5.641, 4.424, 23.306], [7.34, 4.397, 18.674], [6.886, 4.424, 21.72], [8.346, 5.934, 20.091], [1.639, 0.925, 21.718], [9.417, 7.922, 21.916], [4.118, 9.22, 18.118], [0.78, 5.949, 19.438], [9.35, 4.107, 18.182], [6.155, 0.945, 19.688], [3.653, 4.388, 17.925], [4.167, 7.925, 21.916], [9.748, 9.67, 23.73], [9.517, 1.738, 18.692], [7.796, 0.601, 18.705], [2.17, 5.912, 18.022], [3.054, 9.927, 19.828], [5.598, 6.214, 16.483], [4.043, 5.646, 14.756], [4.461, 2.626, 17.103], [1.156, 4.544, 16.665], [9.769, 9.261, 14.392], [2.804, 4.299, 13.966], [2.497, 1.863, 17.668], [3.388, 2.95, 15.436], [10.421, 7.766, 12.58], [3.994, 9.952, 16.235], [9.578, 1.085, 14.297], [5.583, 8.507, 11.808], [7.259, 0.747, 16.112], [0.497, 1.615, 12.95], [5.883, 3.012, 19.506], [9.662, 5.46, 16.426], [3.5, 7.344, 17.615], [1.333, 2.499, 16.122], [2.601, 4.375, 11.996], [3.394, 7.374, 13.953], [4.907, 0.903, 18.13], [8.914, 3.97, 15.386]]}, "run_times": ["melt and quench of 2 cells with the learned potential PET-MAD, 64 runs (166 atoms): 2,030 to 5,473 s each on 4 vCPUs (AMD EPYC, Intel Xeon).", "r²SCAN relaxation, 126 runs (166 atoms): 122 to 878 s each on 16 vCPUs (AMD EPYC, Intel Xeon).", "HSE06 single point, 4 runs (166 atoms): 543 to 712 s each on 16 vCPUs (AMD EPYC, Intel Xeon)."]}